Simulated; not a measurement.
{"formula": "La2Au5Zn3", "space_group": "Ibam", "property": "relaxed structure and formation energy", "method": {"name": "r²SCAN", "program": "our DFT code", "known_error": "On alloys and other crystals with few anions or none in our tests, it missed measured formation enthalpies by 0.05 eV per atom and volumes by 1.5% on average. Its competing phases and elements may have used any of our builds. Put on one zero, their energies agreed within 0.13 meV per atom in nine of ten, but about one magnetic run in fifty ended in another state."}, "notes": ["The values with spin–orbit coupling rest on a further run, with no atom moved. All the others leave it out. In our tests on six compounds, our DFT code and VASP differed by 0.01 eV per atom on average in the coupling's effect on the formation energy.", "The hull is built from a list of measured and predicted phases of these elements, in the same method. Most of those were relaxed by a learned potential and then loosely by DFT, which in a few left the potential's cell as it was.", "In our tests the cohesive energies of 22 transition metals missed by 0.4 eV per atom on average, and a compound carries its elements' errors in proportion.", "The states at the Fermi level are averaged over about 0.1 eV.", "A label such as Au1 counts that element's sites, in the structure's order.", "The formation energy is relative to double hcp La, fcc Au and hcp Zn.", "Our list of phases has no other structure of this formula, so none was compared."], "structure": {"cell": {"a": 10.83, "b": 12.527, "c": 6.155}, "sites": [["La", "8j", 0.2238, 0.1353, 0], ["Au", "4a", 0, 0, 0.25], ["Au", "8g", 0, 0.2825, 0.25], ["Au", "8j", 0.1704, 0.4045, 0], ["Zn", "4b", 0.5, 0, 0.25], ["Zn", "8j", 0.1017, 0.8574, 0]], "relaxed_in": "r²SCAN", "before_relaxation": {"source": "a calculated one from the Alexandria database", "space_group": "Ibam", "cell": {"a": 10.882, "b": 13.13, "c": 5.962}, "sites": [["La", "8j", 0.2219, 0.1389, 0], ["Au", "4a", 0, 0, 0.25], ["Au", "8g", 0, 0.2888, 0.25], ["Au", "8j", 0.1775, 0.4103, 0], ["Zn", "4b", 0.5, 0, 0.25], ["Zn", "8j", 0.0959, 0.8541, 0]]}}, "values": {"formation_energy_eV_per_atom": -0.631, "energy_above_hull_meV_per_atom": 33, "cohesive_energy_eV_per_atom": 3.57, "band_gap_eV": 0.0, "states_at_fermi_level_per_eV_per_atom": 0.49, "unenhanced_sommerfeld_coefficient_mJ_per_K2_per_mol_of_atoms": 1.15, "density_g_per_cm3": 11.6, "volume_Å3_per_atom": 20.87, "magnetic_order": "none", "formation_energy_with_spin_orbit_eV_per_atom": -0.646, "band_gap_with_spin_orbit_eV": 0.0, "states_at_fermi_level_with_spin_orbit_per_eV_per_atom": 0.47, "dimensions_of_bonding": 3, "is_polar": false, "nearest_neighbours_Å": {"Au–Zn": 2.54, "La–Au": 3.11}, "neighbours": {"La": "10 Au at 3.11 to 3.52 Å and 4 Zn (2 at 3.35, 1 at 3.36 and 1 at 3.53 Å)", "Au1": "4 Zn at 2.60 Å, 2 Au at 3.08 Å and 4 La at 3.33 Å", "Au2": "3 Zn (2 at 2.58 and 1 at 2.72 Å), 4 Au (2 at 2.85 and 2 at 3.08 Å) and 4 La (2 at 3.41 and 2 at 3.52 Å)", "Au3": "3 Zn (1 at 2.54 and 2 at 2.68 Å), 2 Au at 2.85 Å and 4 La (1 at 3.11, 2 at 3.32 and 1 at 3.42 Å)", "Zn1": "6 Au (4 at 2.68 and 2 at 2.72 Å) and 2 Zn at 3.08 Å", "Zn2": "5 Au (1 at 2.54, 2 at 2.58 and 2 at 2.60 Å) and 3 La (2 at 3.35 and 1 at 3.36 Å)"}, "lowest_mixture_of_other_formulas": [{"formula": "La2Au6Zn3", "space_group": "R-3c", "share_of_atoms": 0.55, "formation_energy_eV_per_atom": -0.661, "structure_is_by_analogy": true}, {"formula": "LaAu2Zn2", "space_group": "I4/mmm", "share_of_atoms": 0.25, "formation_energy_eV_per_atom": -0.622, "structure_is_from": "OQMD"}, {"formula": "LaAu2Zn", "space_group": "Pnma", "share_of_atoms": 0.2, "formation_energy_eV_per_atom": -0.727, "structure_is_by_analogy": true}], "energy_above_that_mixture_meV_per_atom": 33}, "notes_on_the_results": {"notes": ["DFT reaches this structure both by itself and after a learned potential has taken the relaxation's first steps. No distortion of lower symmetry was looked for, except any that an order of spins or orbitals brings, so the crystal may be unstable against one.", "The relaxed crystal is itself among the listed phases, one from Alexandria.", "No lower state came from starting with parallel or opposed spins."]}, "run_times": {"relaxation_and_ground_state": ["The learned potential PET-MAD, first guess at the structure, which DFT may not use (20 atoms): 14 s on 4 vCPUs (Intel Xeon).", "Our DFT code, r²SCAN single point, 3 runs (20 atoms): from 26 s to 31 s (both of those: 24 k-points, spin-polarised) on 4 vCPUs (Intel Xeon), summing to 84 s.", "Our DFT code, r²SCAN single point, 9 runs: from 12 s to 50 s (both of those: 20 atoms, 96 k-points, spin-polarised, light settings) on 16 vCPUs, summing to 3.8 min.", "Our DFT code, r²SCAN relaxation, 3 runs (20 atoms): from 11 s (45 k-points, 7 steps) to 40 s (256 k-points, 5 steps) on 16 vCPUs, summing to 78 s.", "Our DFT code, r²SCAN single point with band energies (20 atoms, 144 k-points, bands at 117 k-points): 20 s on 16 vCPUs (AMD EPYC).", "Our DFT code, r²SCAN single point with density of states (20 atoms, 45 k-points, 360-point k-mesh for the density of states): 18 s on 16 vCPUs (Intel Xeon).", "Our DFT code, r²SCAN+SOC single point with density of states (20 atoms, 45 k-points, 360-point k-mesh for the density of states): 76 s on 16 vCPUs (Intel Xeon).", "Together these used 2.0 vCPU-hours."]}}